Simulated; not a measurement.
{"formula": "Ti7Al", "space_group": "Fm-3m", "property": "Bader charges", "method": {"name": "r²SCAN, with Bader's analysis of the density", "program": "our DFT code", "known_error": "In our tests on over 100 crystals, our DFT code's and VASP's mean charges of an element differed by 0.01 e in the median, and by about 0.3 e at most, in perchlorates, where our DFT code's match a calculation with all the electrons."}, "notes": ["Sites are numbered by element in the order of the structure's list, and are given only where an element's atoms differ by 0.05 e or more.", "A Bader charge is not an oxidation state: in a salt it's usually smaller, and in an alloy it also counts how the atoms share the space.", "Our own script averages the atoms' charges, and gives any maximum of the density on a bond between two like atoms of a non-metal or metalloid to those atoms.", "Electrons between the atoms, as in an electride, count as an atom's unless the density has a maximum there."], "caution": "The crystal's structure or ground state is in some doubt; see the notes after the results.", "structure": {"cell": {"a": 8.18}, "sites": [["Ti", "4a", 0, 0, 0], ["Ti", "24d", 0, 0.25, 0.25], ["Al", "4b", 0.5, 0.5, 0.5]], "relaxed_in": "r²SCAN", "starting_structure": "a calculated one from the Alexandria database"}, "values": {"mean_charges_e": {"Ti": 0.19, "Al": -1.31}, "charges_of_unlike_sites_e": {"Ti1": -0.3, "Ti2": 0.27}, "mean_basin_volumes_Å3": {"Ti": 16.3, "Al": 22.7}}, "ground_state": {"method": "r²SCAN", "program": "our DFT code", "energy_above_hull_meV_per_atom": 89, "magnetic_order": "ferrimagnetic", "kind_of_order_is_decided_in_this_method": false}, "notes_on_the_results": {"notes": ["The remaining notes are on the crystal's structure and ground state.", "The magnetic order is undecided, since the lowest states are too close to rank with confidence. DFT often gives a metal weak moments that the real one lacks, so this one's may not be real."]}, "run_times": {"this_property": ["Our DFT code, r²SCAN single point with Bader charges (8 atoms, 9×9×9 k-mesh, spin-polarised): 12 s on 16 vCPUs (AMD EPYC)."]}}